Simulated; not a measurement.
{"property": "core-level binding energies and their shifts (XPS)", "surface": "hydroxylated monoclinic HfO₂(001), with 7.6 bridging OH per nm²", "species": "F2 (fluorine), after a reaction on the surface. It is split into 2 × F (bonded to the surface's Hf). Within the adsorbate 1 F–F bond opened. Within the slab 1 O–H bond opened and 1 Hf–O, 1 O–O and 1 O–H bonds formed.", "structure_from": "r²SCAN+rVV10 in our DFT code relaxed it, after a search with a learned potential. That search was for the whole adsorbate and met this product on the way, so other products may lie lower, and the barrier to it wasn't calculated. In that functional it lies at -4.22 eV from the clean slab and the free adsorbate.", "series": ["Core levels of the products of the adsorption of fluorinating gases on hydroxylated monoclinic HfO₂(001), with 7.6 bridging OH per nm², changing the gas", "Core levels of the products of the adsorption of F2 on hydroxylated HfO₂, changing its form and face", "Core levels of the products of the adsorption of F2 on monoclinic HfO₂(001), changing how the surface is ended"], "slab": "The slab was cut from the bulk crystal, with 4 trilayers, of which the lowest is held. Water was split on it, at places that were sought with the learned potential PET-MAD and ranked in r²SCAN+rVV10. Its back has the same ending, which is held too. Here its cell has 16 H, 72 O, 32 Hf and 2 F in all, on 1.06 nm², which makes 0.95 of the added species per nm².", "definition": "A binding energy is the energy that takes one electron out of that atom's core shell, with the other electrons relaxed and the nuclei held, as in the main line of an X-ray photoelectron spectrum (XPS). It counts from the clean face's vacuum level, with the substrate's own lines held where they are on the clean face, as spectra are aligned in practice. A measured spectrum counts from the sample's Fermi level, and so lies several eV lower, so it's the distances between the lines here, the substrate's included, that compare with one. A shift is this line less the other, so that a positive one is a higher binding energy. Its initial-state part is the change in the depth of the shell's Kohn–Sham level without a hole, and its final-state part is the rest, which is negative where the hole is better screened. Satellites, multiplets and vibrations are left out.", "method": "Plane-wave PAW DFT in VASP 6.6.1, in r²SCAN, HSE06 and PBEsol, all on that one structure, with a cutoff of 450 eV, real-space projectors, Gaussian smearing of 0.05 eV, the Γ point, and the Coulomb kernel cut off across the vacuum. The PAW files are H, O, Hf_sv_GW and F. Each energy is the difference of two self-consistent total energies, with and without the hole (ΔSCF). The hole is spherical and has no spin, and the rest of the core is frozen. The runs have no spin. The electron leaves the slab. Our own classical correction turns the thin slab, with a hole in every cell, into a thick solid with one hole. It treats the hole as a charge in a layered dielectric (after Komsa and Pasquarello, Phys. Rev. Lett. 110, 095505, 2013), whose permittivity is the slab's own answer to a field in r²SCAN. With a hole the bands' fillings are held, with few or no empty bands, so VASP's warnings of too few bands and of their order are expected. The energy is minimised until a step gains under 3 meV, or for at most 16 steps (twice, if those still gain over 30), in PBEsol from the ground state's orbitals, and then in each other functional from the last one's. That aims at the state which grows out of the ground state, though where the hole pulls an empty level down, electrons can drift into it. Charges are Bader's, from critic2, and count the hole's own. They're only a rough guide to a shift, since a hole makes its atom's basin swell, and the border between two atoms of one element moves easily. So a species' gain of Bader electrons overstates what the hole draws from the slab, most of all where its atom is bonded to the surface. A bond here is a distance within about 0.4 Å of the sum of two covalent radii.", "scale": "The calculation gives only differences, so each functional is made to match one measured line of each element, which no shift depends on: F 1s at 694.31 eV in HF gas (as given by Beach, 1985); Hf 4f7/2 at 14.2 eV from the Fermi level in hafnium (as given by the X-Ray Data Booklet), with HSE06 made to match r²SCAN on HfCl4 gas instead; O 1s at 539.9 eV in H2O gas (as given by Ozaki et al., 2016). ", "known_errors": "Our lab check was on OH, water and small molecules on oxides, half of them on TiO₂. r²SCAN missed 14 measured shifts between two lines of one element in one sample by 0.30 eV on average, or 11% of their mean size (HSE06 by 0.31 eV and PBEsol by 0.29 eV), and by 1.1 at most, and had the right sign in 14 of the 14 of 0.2 eV or more. It missed 4 distances between lines of unlike elements by 0.34 eV on average, or 0.16% (HSE06 by 0.26 eV and PBEsol by 0.53 eV), and by 0.5 at most. That met our own marks. It had no case like this one, with such a species on this sort of substrate, so these values' errors may be larger. A transition metal's own line in a compound is less sure: r²SCAN missed 6 measured shifts of Ti, Cr, Fe and Co between gases by 0.45 eV on average, or 18% (HSE06 by 0.30 eV). The scale of Hf is set in a metallic crystal, and carries over to other materials less well. On such scales r²SCAN's binding energies of gases were off from measurements by -0.1 to +0.1 eV for Sn, -1.2 to -0.3 eV for Ti, -1.1 to -0.3 eV for Cr, +0.3 to +0.4 eV for Fe and +0.2 to +0.9 eV for Co (at most 0.3%), and no other element was tested. A distance between such a line and another element's has that error too, and shifts between like compounds should be surer. On the molecules by which we chose the PAW files, r²SCAN's shifts differed on average from those of all-electron PySCF, whose whole core relaxes, by 0.03 eV for F (3%; 8 molecules; 0.01 eV in the final-state part alone), 0.04 eV for Hf (2%; 3 molecules; 0.25 eV in the final-state part alone) and 0.03 eV for O (2%; 8 molecules; 0.05 eV in the final-state part alone). In tests on a few insulators and semiconductors, a line moved by 0.03 eV on average and 0.16 at most with the holes twice as far apart, at the same coverage (21 holes, in PBEsol); by 0.03 eV on average and 0.10 at most with a thicker slab (9 holes, in PBEsol); by 0.01 eV on average and 0.08 at most with a finer k-mesh (15 holes, in PBEsol); by 0.03 eV on average and 0.13 at most with a cutoff of 600 eV and exact projectors (9 holes, in r²SCAN). Between our thin slabs of one compound, the distance of the substrate's own lines from each other varies by up to about 0.4 eV (0.7 in SrTiO₃). No shift of a surface species from a free molecule was checked against measurements, and such a one also has the error of the face's vacuum level. The lines are for this coverage, and include the field of the species in the other cells. In three PBEsol tests outside metals, a quarter of the coverage moved a line by 0.14 to 0.37 eV, or 14 to 27% of the species' change to the vacuum level. A line also depends on its structure: bonds 0.02 Å shorter moved one molecule's Hf 4f by 0.22 eV.", "substrate": {"about": "Its own lines are of a hole on one atom near the clean slab's middle, which is only 5 Å under its outermost atoms, moved by their initial-state shifts to the mean of that element's atoms there.", "binding_energy_eV": {"Hf 4f7/2": {"r²SCAN": 21.39, "HSE06": 21.39, "PBEsol": 21.0}, "O 1s": {"r²SCAN": 535.3, "HSE06": 535.31, "PBEsol": 535.4}}, "standard_deviation_of_those_atoms'_levels_in_r²SCAN_eV": {"Hf": 0.03, "O": 0.16}, "electronic_permittivity_in_the_slab's_middle_in_r²SCAN": 4.3, "change_of_the_vacuum_level_from_the_clean_face's_in_r²SCAN_eV": 0.24}, "lines": [{"line": "F 1s", "atom": "F1", "which_is": "F, bonded to Hf of the surface", "atoms_like_it_with_itself": 1, "bond_lengths_ang": {"surface Hf": [1.96]}, "height_over_the_clean_face's_outermost_heavy_atom_ang": 0.8, "binding_energy_eV": {"r²SCAN": 688.57, "HSE06": 688.5, "PBEsol": 688.63}, "shifts": [{"from": "free F2's F bonded to F", "eV": {"r²SCAN": -8.18, "HSE06": -8.23, "PBEsol": -8.21}, "initial-state_part_in_r²SCAN_eV": -5.31, "final-state_part_in_r²SCAN_eV": -2.87}], "in_r²SCAN": {"bader_charge_without_and_with_the_hole_e": [-0.73, 0.02], "species'_gain_of_bader_electrons_with_the_hole": 0.24, "correction_for_the_hole's_images_already_included_eV": 3.14}}, {"line": "F 1s", "atom": "F2", "which_is": "F, bonded to Hf of the surface", "atoms_like_it_with_itself": 1, "bond_lengths_ang": {"surface Hf": [1.99]}, "hydrogen_bonds": ["accepted from O, 1.67 Å from the H"], "height_over_the_clean_face's_outermost_heavy_atom_ang": 0.3, "binding_energy_eV": {"r²SCAN": 689.31, "HSE06": 689.24, "PBEsol": 689.34}, "shifts": [{"from": "free F2's F bonded to F", "eV": {"r²SCAN": -7.43, "HSE06": -7.5, "PBEsol": -7.5}, "initial-state_part_in_r²SCAN_eV": -4.54, "final-state_part_in_r²SCAN_eV": -2.89}], "in_r²SCAN": {"bader_charge_without_and_with_the_hole_e": [-0.75, 0.01], "species'_gain_of_bader_electrons_with_the_hole": 0.23, "correction_for_the_hole's_images_already_included_eV": 3.07}}, {"line": "Hf 4f7/2", "atom": "Hf3", "which_is": "surface Hf bonded to 6 O, and to F of the species", "atoms_like_it_with_itself": 2, "bond_lengths_ang": {"O": [2.0, 2.11, 2.13, 2.2, 2.24, 2.39], "species F": [1.96]}, "height_over_the_clean_face's_outermost_heavy_atom_ang": -0.9, "binding_energy_eV": {"r²SCAN": 21.27, "HSE06": 21.26, "PBEsol": 20.9}, "shifts": [{"from": "the substrate's own line", "eV": {"r²SCAN": -0.13, "HSE06": -0.13, "PBEsol": -0.11}, "initial-state_part_in_r²SCAN_eV": -0.48, "final-state_part_in_r²SCAN_eV": 0.35}], "in_r²SCAN": {"bader_charge_without_and_with_the_hole_e": [2.69, 2.86], "range_of_the_like_atoms'_initial-state_shifts_from_this_one_eV": [0.0, 0.11], "correction_for_the_hole's_images_already_included_eV": 2.92}}, {"line": "O 1s", "atom": "O4", "which_is": "surface O bonded to O and 3 Hf", "atoms_like_it_with_itself": 1, "bond_lengths_ang": {"O": [1.48], "Hf": [2.22, 2.48, 2.49]}, "height_over_the_clean_face's_outermost_heavy_atom_ang": -2.2, "doubt": "Its energy was slow to settle, probably as electrons drifted into a level that the hole pulls down. So every functional's value may include some or all of that transfer, and a measured line may be split, or lie higher. ", "binding_energy_eV": {"r²SCAN": 537.48, "HSE06": 537.66, "PBEsol": 537.48}, "shifts": [{"from": "the substrate's own line", "eV": {"r²SCAN": 2.18, "HSE06": 2.35, "PBEsol": 2.08}, "initial-state_part_in_r²SCAN_eV": 2.11, "final-state_part_in_r²SCAN_eV": 0.07}], "in_r²SCAN": {"bader_charge_without_and_with_the_hole_e": [-0.67, -0.4], "correction_for_the_hole's_images_already_included_eV": 2.78}}, {"line": "O 1s", "atom": "O5", "which_is": "surface O bonded to O and 3 Hf", "atoms_like_it_with_itself": 1, "bond_lengths_ang": {"O": [1.48], "Hf": [2.13, 2.15, 2.31]}, "height_over_the_clean_face's_outermost_heavy_atom_ang": -3.4, "doubt": "Its energy was slow to settle, probably as electrons drifted into a level that the hole pulls down. So every functional's value may include some or all of that transfer, and a measured line may be split, or lie higher. ", "binding_energy_eV": {"r²SCAN": 537.96, "HSE06": 538.08, "PBEsol": 538.01}, "shifts": [{"from": "the substrate's own line", "eV": {"r²SCAN": 2.66, "HSE06": 2.77, "PBEsol": 2.6}, "initial-state_part_in_r²SCAN_eV": 2.51, "final-state_part_in_r²SCAN_eV": 0.15}], "in_r²SCAN": {"bader_charge_without_and_with_the_hole_e": [-0.76, -0.47], "correction_for_the_hole's_images_already_included_eV": 2.78}}, {"line": "O 1s", "atom": "O6", "which_is": "surface O bonded to H and 2 Hf", "atoms_like_it_with_itself": 1, "bond_lengths_ang": {"H": [0.99], "Hf": [2.08, 2.15]}, "hydrogen_bonds": ["donated to F, 1.67 Å from the H"], "height_over_the_clean_face's_outermost_heavy_atom_ang": -0.2, "binding_energy_eV": {"r²SCAN": 536.72, "HSE06": 536.74, "PBEsol": 536.73}, "shifts": [{"from": "the substrate's own line", "eV": {"r²SCAN": 1.42, "HSE06": 1.43, "PBEsol": 1.32}, "initial-state_part_in_r²SCAN_eV": 0.46, "final-state_part_in_r²SCAN_eV": 0.96}], "in_r²SCAN": {"bader_charge_without_and_with_the_hole_e": [-1.32, -0.87], "correction_for_the_hole's_images_already_included_eV": 2.98}}, {"line": "Hf 4f7/2", "atom": "Hf7", "which_is": "surface Hf bonded to 8 O", "atoms_like_it_with_itself": 1, "bond_lengths_ang": {"O": "2.04 to 2.49"}, "height_over_the_clean_face's_outermost_heavy_atom_ang": -4.2, "binding_energy_eV": {"r²SCAN": 21.63, "HSE06": 21.65, "PBEsol": 21.21}, "shifts": [{"from": "the substrate's own line", "eV": {"r²SCAN": 0.24, "HSE06": 0.26, "PBEsol": 0.2}, "initial-state_part_in_r²SCAN_eV": 0.23, "final-state_part_in_r²SCAN_eV": 0.01}], "in_r²SCAN": {"bader_charge_without_and_with_the_hole_e": [2.65, 2.8], "correction_for_the_hole's_images_already_included_eV": 2.72}}], "agreement_of_the_functionals": {"shifts_whose_sign_they_agree_on": 7, "shifts_whose_sign_they_disagree_on": 0, "their_mean_span": "0.11 eV, or 3% of the shifts' mean size"}, "clean_face's_top_atoms'_binding_energies_in_r²SCAN_eV": ["O bonded to H and 2 Hf, 0.0 Å deep: 536.45", "Hf bonded to 6 O, 1.2 Å deep: 21.38", "Hf bonded to 7 O, 1.5 Å deep: 21.54", "O bonded to 2 Hf, 0.3 Å deep: 534.67", "O bonded to 3 Hf, 1.7 Å deep: 535.20", "O bonded to 4 Hf, 2.8 Å deep: 535.68", "O bonded to H and 2 Hf, 0.7 Å deep: 536.60"], "structure": {"about": "In Å, with z along the outward normal. The atoms with lines are numbered, and the rest of the species and the slab's nearest atoms follow.", "cell_ang": [[10.179, 0.0, 0.0], [0.0, 10.368, 0.0], [0.0, 0.0, 22.0]], "atoms": ["F1 0.00 0.00 0.00", "F2 0.64 4.41 -0.46", "Hf3 -0.76 -0.55 -1.72", "O4 1.32 3.58 -2.96", "O5 1.37 2.71 -4.15", "O6 2.90 5.59 -1.01", "Hf7 2.66 4.20 -4.96", "H 2.17 5.04 -0.63", "Hf -0.72 4.53 -1.91", "O -2.45 0.34 -1.11", "O 0.94 5.26 -5.26", "Hf 4.31 4.47 -2.04", "O 3.31 5.64 -3.59", "O 0.48 0.93 -2.58", "O -1.53 -2.32 -0.82", "O 1.85 3.39 -6.78", "Hf -0.37 1.49 -4.50", "Hf 2.21 7.14 -2.33", "O 3.68 5.66 -6.17", "O 4.19 3.01 -5.93", "H 1.61 -1.17 -0.88", "O 1.16 -1.63 -1.61", "Hf 2.33 1.71 -2.30", "O -1.33 -2.05 -3.28", "O 3.80 3.06 -3.40", "H 4.00 7.48 -0.28", "O -1.85 0.45 -3.59", "O 3.52 8.08 -0.86", "O 3.25 3.03 -0.87", "O -1.48 2.81 -0.93", "O 0.48 6.13 -2.55"]}, "run_times": ["the ground state of a slab in VASP, in PBEsol and then r²SCAN and then HSE06, with its answer to a field (122 atoms): 1,800 s on 16 vCPUs (Intel Xeon).", "a core hole of a slab in VASP, in PBEsol and then r²SCAN and then HSE06, 7 runs (122 atoms): 1,272 to 1,717 s each on 16 vCPUs (AMD EPYC, Intel Xeon)."]}